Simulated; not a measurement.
{"material": "amorphous La₂O₃", "defect": "Ce in place of La", "method": "These results are calculated by density functional theory, in the hybrid HSE06 unless a key names another functional. The film is modelled by 6 periodic cells, with no surface, which were chosen from 9 for a low energy and a wide gap. First the learned potential PET-MAD-S 1.6 quenched them from the melt at about 400 K/ps, with springs to keep hot anions from pairing. r²SCAN then aged each by keeping whichever of over 100 local disturbances lowered it, and r²SCAN+rVV10 relaxed it to zero stress. Plain r²SCAN then relaxed its atoms once more. Each site is a random La atom of a cell. The film only relaxes about the defect, and isn't melted or annealed with it, so an impurity that was there during growth may be bonded otherwise. Our plane-wave PAW DFT code relaxed each charge at fixed volume and spin, first in r²SCAN (500 eV) from distorted starts and from the neighbouring charges' structures, and then in HSE06 (450 eV) from the best of those, at Γ. Spin–orbit coupling and zero-point motion are left out. Charged cells have Kumagai and Oba's correction, and vertical levels that of Gake et al., both in our own code, with the film's dielectric constants from perturbation theory in r²SCAN, at Γ in one to three of its cells.", "known_error": "In our tests, mostly on vacancies, H and main-group guests in oxides and nitrides, a site's thermodynamic level in HSE06 moved by 0.05 eV in VASP at the same structures (root mean square), by 0.2 in a cell four times as large, and by 0.2 with 60% more starts, which moved a mean of six sites by 0.1. Most hardly moved, and a few by 1 eV or more. Those starts moved HSE06's vertical levels by 0.4 eV, and formation energies in both HSE06 and r²SCAN by 0.2, apart from two sites in Si₃N₄. Where we compared them, HSE06's gaps of such cells lay from about 1.5 eV under measured ones (SiO₂ and AlN) to about 1 over (Nb₂O₅), so whether a level near an edge is in a real film's gap isn't settled.", "check_against_measurements": "In HSE06, eleven vertical levels in amorphous oxides were 0.9 eV from measured absorption, photoemission and detrapping energies (root mean square), which misses our bar of 0.6, though an absorption also has the attraction that these leave out. The error in a change was 1.2 eV, against 2.1 for predicting none. HSE06's thermodynamic levels in two silicate glasses failed against redox potentials in melts: under 80% of pairs were in order, and changes were worse than predicting none. A melt compensates each charge and these cells don't, and the errors follow the defect's charge, by about 1 eV for each unit.", "definitions": "A level is the Fermi level at which two relaxed charges are equal in energy, whatever barrier lies between them. A vertical level keeps the atoms of its first charge, and has no attraction between electron and hole. Each method's edges are its own highest filled and lowest empty levels of the same cell with nothing added. They can be tail states, and they and the film's own traps can lie on the miscoordinated atoms that a fast quench leaves. U is the level at which a charge gains an electron less that at which it loses one. It is given only at sites where every carrier is on or beside the defect, and the spin on the Ce changes in both steps with no bond between anions made or broken, so its mean needn't be the difference of the mean levels. A carrier counts as spread if under about half of it lies in a sphere of 15 atoms' volume. So small a cell can't hold a shallow, hydrogen-like state. A state with no unpaired electron is spin-restricted. Each method has its own state of each charge, which is the lowest that it found, except that one with a spread carrier has to be 0.7 eV lower to count, and one with a carrier trapped elsewhere 0.5 eV. Charges that weren't tried can be lower, as the film itself can trap further carriers. A bond is any contact within 0.45 Å of the covalent radii's sum that no third atom bridges at over 80°. Formation energies have the Fermi level at the method's own valence edge, and exchange atoms with fcc Ce and double hcp La. They leave out what the glass itself gained, where undoing the defect shows a gain. If the Ce held all the change, its formal valence would be the charge plus 3. An atom's spin or share is that in its Voronoi cell.", "charges_tried": ["+1", "0", "−1"], "site": "4 of 6", "place_angstrom": [9.58, 9.23, 5.08], "bonds_of_the_La_that_was_there_in_r2scan": "O at 2.28, O at 2.35, O at 2.38, O at 2.38, O at 2.71 Å", "the_host_cells_atoms_by_number_of_bonds_in_r2scan": {"La": {"5": 1, "6": 29, "7": 12}, "O": {"3": 2, "4": 48, "5": 13}}, "structure_before_relaxing_made_from_the_r2scan_host": {"lattice_angstrom": [[11.757, 0.444, 0.135], [0.454, 12.668, -0.64], [0.139, -0.635, 12.331]], "positions_angstrom": {"La1": [8.71, 5.43, 1.19], "La2": [9.55, 11.95, 7.87], "La3": [7.86, 2.36, 2.75], "La4": [1.95, 3.36, 6.98], "La5": [11.93, 8.4, 2.04], "La6": [4.25, 1.99, 0.21], "La7": [7.84, 1.66, 11.31], "La8": [10.74, 0.7, 5.07], "La9": [5.92, 7.7, 11.26], "La10": [7.96, 8.59, 8.49], "La11": [1.58, 0.22, 9.69], "La12": [5.89, 8.88, 5.01], "La13": [4.77, 3.44, 4.09], "La14": [8.48, 4.96, 9.33], "La15": [11.64, 6.86, 7.69], "La16": [0.75, 4.05, 10.49], "La17": [1.77, 1.39, 3.23], "La18": [6.97, 2.6, 7.31], "La19": [8.02, 5.66, 5.15], "La20": [7.64, 12.29, 4.85], "La21": [10.27, 7.35, 11.23], "La22": [2.16, 4.77, 1.53], "La23": [5.25, -0.96, 9.1], "La24": [11.74, 10.65, 10.45], "La25": [5.3, 6.48, 2.18], "La26": [1.14, 10.42, 6.13], "La27": [3.4, 10.69, 11.77], "La28": [4.45, 4.34, 10.56], "La29": [5.99, 12.09, 1.92], "La30": [3.02, 10.23, 2.89], "La31": [3.41, 8.79, 8.27], "La32": [8.03, 10.83, 11.3], "La33": [2.44, 7.03, 4.78], "La34": [10.4, 11.67, 1.53], "La35": [8.1, 8.89, 1.88], "La36": [10.56, 2.59, 7.92], "La37": [-0.41, 4.47, 4.18], "La38": [3.42, 0.09, 6.18], "La39": [2.16, 7.85, -0.99], "La40": [11.33, 1.46, 12.9], "La41": [5.42, 6.02, 7.64], "O42": [1.22, 5.28, 5.9], "O43": [2.26, 9.37, 10.19], "O44": [12.27, 3.6, 2.28], "O45": [11.42, 0.79, 2.72], "O46": [8.13, 8.54, 11.21], "O47": [9.83, 7.42, 1.35], "O48": [8.14, 11.16, 1.25], "O49": [3.04, 2.19, 5.17], "O50": [7.15, 7.37, 3.6], "O51": [9.23, 4.46, 3.45], "O52": [9.61, 6.99, 8.87], "O53": [2.68, 3.68, -0.59], "O54": [0.21, 11.49, 8.22], "O55": [11.57, 2.82, 5.55], "O56": [4.14, 5.89, 12.44], "O57": [7.67, 10.12, 3.98], "O58": [8.8, 4.18, 7.06], "O59": [11.78, 2.26, 10.63], "O60": [3.45, 11.12, 7.32], "O61": [9.78, 4.99, 11.3], "O62": [6.14, 4.03, 8.84], "O63": [3.19, -0.22, 2.12], "O64": [0.87, 6.11, 3.08], "O65": [4.05, 6.95, 9.64], "O66": [11.14, 9.86, 0.01], "O67": [1.39, 9.01, 4.0], "O68": [4.2, 7.62, 6.37], "O69": [7.09, 7.39, 6.56], "O70": [13.69, 14.31, 7.12], "O71": [5.5, 10.52, 0.1], "O72": [5.76, 9.51, 9.17], "O73": [6.49, 4.34, 2.66], "O74": [6.12, 1.35, 4.09], "O75": [7.22, -0.28, 10.12], "O76": [0.99, 5.61, 12.44], "O77": [6.4, 1.03, 0.96], "O78": [5.87, 2.76, 11.55], "O79": [8.88, 1.02, 6.71], "O80": [3.78, -0.25, 10.81], "O81": [12.29, 7.08, 9.96], "O82": [5.61, 0.5, 7.2], "O83": [6.84, 6.63, 9.42], "O84": [1.34, 8.31, 6.98], "O85": [6.98, 7.05, 0.62], "O86": [3.42, 2.74, 2.22], "O87": [8.81, 0.43, 3.86], "O88": [9.71, -0.54, 12.38], "O89": [10.12, 6.95, 5.48], "O90": [10.69, 11.2, 5.74], "O91": [6.01, 4.39, 5.95], "O92": [0.95, -0.69, 11.87], "O93": [3.63, 5.39, 3.43], "O94": [8.66, 2.35, 9.26], "O95": [4.29, 8.31, 3.43], "O96": [7.96, 10.53, 6.83], "O97": [9.0, 3.03, 0.78], "O98": [5.02, 11.23, 4.12], "O99": [2.27, 9.46, 0.83], "O100": [10.22, 9.7, 2.94], "O101": [9.67, 10.15, 9.38], "O102": [11.62, 4.51, 8.41], "O103": [2.73, 4.11, 9.02], "O104": [1.92, 11.98, 4.32], "Ce105": [9.58, 9.23, 5.08]}}, "gap_in_hse06_ev": 4.81, "gap_in_r2scan_ev": 3.78, "levels": [{"charges": "+1/0", "above_valence_edge_in_hse06_ev": 2.55, "below_conduction_edge_in_hse06_ev": 2.26, "above_valence_edge_in_r2scan_ev": 2.16}, {"charges": "0/−1", "above_valence_edge_in_hse06_ev": 4.21, "below_conduction_edge_in_hse06_ev": 0.6, "above_valence_edge_in_r2scan_ev": 3.36, "notes_on_hse06": ["Here a carrier lies mainly on the film's atoms beyond the defect's first neighbours at charge −1, in a trap that the film has anyway or that the defect made."]}], "vertical_levels": [{"from_charge": "+1", "to_charge": "0", "above_valence_edge_in_hse06_ev": 4.07, "below_conduction_edge_in_hse06_ev": 0.74}, {"from_charge": "0", "to_charge": "+1", "above_valence_edge_in_hse06_ev": 1.06, "below_conduction_edge_in_hse06_ev": 3.75}], "states_in_hse06": [{"charge": "+1", "unpaired_electrons": 0, "lowest_of_the_charges_tried_at_fermi_levels": "below 2.55 eV", "formation_energy_in_r2scan_ev": -2.02, "correction_included_in_hse06_ev": 0.05, "bonds_of_the_added_Ce": "O at 2.04, O at 2.19, O at 2.21, O at 2.21, O at 2.33 Å", "other_minima": [{"uncorrected_energy_over_this_in_hse06_ev": 0.11, "unpaired_electrons": 0}], "unpaired_electrons_tried_in_either_method": [0], "starts": {"HSE06": 2, "r²SCAN": 8}, "largest_force_ev_per_angstrom": 0.018, "relaxed_positions_of_atoms_that_moved_over_0.15_angstrom": {"La3": [7.75, 2.29, 2.66], "La36": [10.44, 2.72, 7.75], "La37": [-0.33, 4.33, 4.09], "O51": [9.3, 4.71, 3.46], "O59": [11.86, 2.28, 10.78], "O70": [13.96, 14.34, 7.17], "O72": [5.82, 9.55, 9.01], "O89": [10.0, 7.56, 5.76], "O96": [8.24, 10.42, 6.71], "Ce105": [9.58, 9.44, 5.08]}}, {"charge": "0", "unpaired_electrons": 1, "carriers": "on or beside the defect", "lowest_of_the_charges_tried_at_fermi_levels": "above 2.55 eV and below 4.21 eV", "formation_energy_in_r2scan_ev": 0.14, "bonds_of_the_added_Ce": "O at 2.27, O at 2.32, O at 2.33, O at 2.36, O at 2.54 Å", "atoms_with_most_spin": [{"atom": "Ce105", "spin": 1.0}], "other_minima": [{"uncorrected_energy_over_this_in_hse06_ev": 0.21, "unpaired_electrons": 1}], "unpaired_electrons_tried_in_either_method": [1], "starts": {"HSE06": 2, "r²SCAN": 12}, "largest_force_ev_per_angstrom": 0.025, "relaxed_positions_of_atoms_that_moved_over_0.15_angstrom": {"La36": [10.45, 2.7, 7.79], "O56": [4.24, 5.98, 12.38], "O59": [11.88, 2.29, 10.78], "O70": [13.88, 14.31, 7.15], "O96": [8.16, 10.46, 6.78]}}, {"charge": "−1", "unpaired_electrons": 2, "carriers": "some trapped elsewhere in the film", "lowest_of_the_charges_tried_at_fermi_levels": "above 4.21 eV", "formation_energy_in_r2scan_ev": 3.51, "correction_included_in_hse06_ev": 0.06, "bonds_of_the_added_Ce": "O at 2.28, O at 2.33, O at 2.39, O at 2.39, O at 2.86 Å", "atoms_with_most_spin": [{"atom": "Ce105", "spin": 1.25}, {"atom": "La15", "spin": 0.14, "from_the_added_atom_angstrom": 4.0, "bonds": "O at 2.35, O at 2.35, O at 2.44, O at 2.44, O at 2.53, O at 2.92 Å"}], "other_minima": [{"uncorrected_energy_over_this_in_hse06_ev": 0.19, "unpaired_electrons": 2}], "unpaired_electrons_tried_in_either_method": [2], "starts": {"HSE06": 3, "r²SCAN": 12}, "largest_force_ev_per_angstrom": 0.036, "relaxed_positions_of_atoms_that_moved_over_0.15_angstrom": {"La26": [1.04, 10.31, 6.12], "O84": [1.51, 8.24, 6.96], "O89": [10.07, 6.86, 5.28], "O90": [10.64, 11.27, 5.58], "O101": [9.61, 10.24, 9.54]}}]}